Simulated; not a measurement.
{"formula": "YMg2Cu9", "space_group": "P6_3/mmc", "property": "shifts of the vibrations at Γ with pressure", "method": {"name": "harmonic modes at Γ, from force constants by perturbation theory in r²SCAN, in cells with 2% less and more volume, with the shape and atoms relaxed", "program": "The DFT code, with our own scripts for the modes and their slopes", "known_error": "In our only test on a metal, Sb, the slope was nearly twice the measured one, while in 14 insulators without moments, half of 62 measured slopes, all under 10 cm⁻¹ per GPa, were met within 0.4."}, "notes": ["A Grüneisen parameter is −d ln ν/d ln V, and a slope is that times the frequency over the bulk modulus, both at zero pressure and 0 K.", "Under 50 cm⁻¹ neither a Grüneisen parameter nor a slope counts as a value, since a small error in the forces can change them much.", "In our tests, two codes' Grüneisen parameters differed by up to 0.15 for lines above 170 cm⁻¹, and mostly by up to 0.4 for those from 90 to 150, and none under 90 was compared. For a line near 90 cm⁻¹ that pressure softens fast, they were −5.9 and −4.4.", "In our tests on 20 non-magnetic metals in r²SCAN, 1.5 times the k-points along each axis changed the highest line's Grüneisen parameter by 3% or less in 18, and by 10 and 14% in the other two.", "The k-points can move a metal's low modes far: in our tests a denser mesh raised one by half in one metal, and made a large imaginary one real in another."], "caution": "Some of these results are doubtful; see the notes after them.", "values": {"highest_mode_slope_cm-1_per_GPa": 6.0, "highest_mode_gruneisen_parameter": 2.24, "least_gruneisen_parameter_of_modes_from_50_cm-1": 0.3, "modes": [{"frequency_cm-1": 46, "symmetry": "E2g", "allowed_in": "Raman", "gruneisen_parameter": null, "slope_cm-1_per_GPa": null, "kinetic_energy_and_motion": "Cu 76%, Y 23%"}, {"frequency_cm-1": 55, "symmetry": "E2u", "allowed_in": "neither Raman nor infrared", "gruneisen_parameter": 1.4, "slope_cm-1_per_GPa": 0.7, "kinetic_energy_and_motion": "Cu 88%"}, {"frequency_cm-1": 84, "symmetry": "B1g", "allowed_in": "neither Raman nor infrared", "gruneisen_parameter": 1.8, "slope_cm-1_per_GPa": 1.4, "kinetic_energy_and_motion": "Y 90%"}, {"frequency_cm-1": 89, "symmetry": "E1g", "allowed_in": "Raman", "gruneisen_parameter": 1.4, "slope_cm-1_per_GPa": 1.1, "kinetic_energy_and_motion": "Cu 99%"}, {"frequency_cm-1": 89, "symmetry": "A2u", "allowed_in": "infrared", "gruneisen_parameter": 1.6, "slope_cm-1_per_GPa": 1.3, "kinetic_energy_and_motion": "Y 81%, Cu 17%"}, {"frequency_cm-1": 91, "symmetry": "E1u", "allowed_in": "infrared", "gruneisen_parameter": 1.1, "slope_cm-1_per_GPa": 0.9, "kinetic_energy_and_motion": "Cu 73%, Y 24%"}, {"frequency_cm-1": 100, "symmetry": "B1g", "allowed_in": "neither Raman nor infrared", "gruneisen_parameter": 1.9, "slope_cm-1_per_GPa": 1.7, "kinetic_energy_and_motion": "Cu 94%"}, {"frequency_cm-1": 106, "symmetry": "B2g", "allowed_in": "neither Raman nor infrared", "gruneisen_parameter": 0.3, "slope_cm-1_per_GPa": 0.3, "kinetic_energy_and_motion": "Cu 100%"}, {"frequency_cm-1": 106, "symmetry": "A1u", "allowed_in": "neither Raman nor infrared", "gruneisen_parameter": 0.3, "slope_cm-1_per_GPa": 0.3, "kinetic_energy_and_motion": "Cu 100%"}, {"frequency_cm-1": 108, "symmetry": "E2g", "allowed_in": "Raman", "gruneisen_parameter": 1.5, "slope_cm-1_per_GPa": 1.4, "kinetic_energy_and_motion": "Cu 71%, Y 29%"}, {"frequency_cm-1": 109, "symmetry": "E1u", "allowed_in": "infrared", "gruneisen_parameter": 1.1, "slope_cm-1_per_GPa": 1.1, "kinetic_energy_and_motion": "Cu 80%, Y 18%"}, {"frequency_cm-1": 110, "symmetry": "B1u", "allowed_in": "neither Raman nor infrared", "gruneisen_parameter": 0.4, "slope_cm-1_per_GPa": 0.4, "kinetic_energy_and_motion": "Cu 100%"}, {"frequency_cm-1": 110, "symmetry": "A2g", "allowed_in": "neither Raman nor infrared", "gruneisen_parameter": 0.4, "slope_cm-1_per_GPa": 0.4, "kinetic_energy_and_motion": "Cu 100%"}, {"frequency_cm-1": 120, "symmetry": "B2u", "allowed_in": "neither Raman nor infrared", "gruneisen_parameter": 1.7, "slope_cm-1_per_GPa": 1.8, "kinetic_energy_and_motion": "Cu 91%"}, {"frequency_cm-1": 121, "symmetry": "E2u", "allowed_in": "neither Raman nor infrared", "gruneisen_parameter": 1.1, "slope_cm-1_per_GPa": 1.2, "kinetic_energy_and_motion": "Cu 100%"}, {"frequency_cm-1": 122, "symmetry": "E2g", "allowed_in": "Raman", "gruneisen_parameter": 1.7, "slope_cm-1_per_GPa": 1.9, "kinetic_energy_and_motion": "Cu 95%"}, {"frequency_cm-1": 142, "symmetry": "E1u", "allowed_in": "infrared", "gruneisen_parameter": 2.0, "slope_cm-1_per_GPa": 2.6, "kinetic_energy_and_motion": "Cu 98%"}, {"frequency_cm-1": 161, "symmetry": "E1g", "allowed_in": "Raman", "gruneisen_parameter": 1.9, "slope_cm-1_per_GPa": 2.6, "kinetic_energy_and_motion": "Cu 99%"}, {"frequency_cm-1": 167, "symmetry": "A2u", "allowed_in": "infrared", "gruneisen_parameter": 1.9, "slope_cm-1_per_GPa": 2.8, "kinetic_energy_and_motion": "Cu 90%"}, {"frequency_cm-1": 168, "symmetry": "E1u", "allowed_in": "infrared", "gruneisen_parameter": 1.9, "slope_cm-1_per_GPa": 2.8, "kinetic_energy_and_motion": "Cu 46%, Mg 41%"}, {"frequency_cm-1": 168, "symmetry": "E2u", "allowed_in": "neither Raman nor infrared", "gruneisen_parameter": 2.1, "slope_cm-1_per_GPa": 3.2, "kinetic_energy_and_motion": "Cu 85%"}, {"frequency_cm-1": 173, "symmetry": "A1g", "allowed_in": "Raman", "gruneisen_parameter": 1.9, "slope_cm-1_per_GPa": 2.9, "kinetic_energy_and_motion": "Cu 98%"}, {"frequency_cm-1": 174, "symmetry": "E2u", "allowed_in": "neither Raman nor infrared", "gruneisen_parameter": 2.06, "slope_cm-1_per_GPa": 3.2, "kinetic_energy_and_motion": "Mg 55%, Cu 45%"}, {"frequency_cm-1": 174, "symmetry": "E2g", "allowed_in": "Raman", "gruneisen_parameter": 1.79, "slope_cm-1_per_GPa": 2.8, "kinetic_energy_and_motion": "Cu 80%, Y 18%"}, {"frequency_cm-1": 182, "symmetry": "E1u", "allowed_in": "infrared", "gruneisen_parameter": 2.05, "slope_cm-1_per_GPa": 3.3, "kinetic_energy_and_motion": "Cu 68%, Mg 27%"}, {"frequency_cm-1": 185, "symmetry": "B1g", "allowed_in": "neither Raman nor infrared", "gruneisen_parameter": 1.84, "slope_cm-1_per_GPa": 3.0, "kinetic_energy_and_motion": "Cu 99%"}, {"frequency_cm-1": 189, "symmetry": "E2g", "allowed_in": "Raman", "gruneisen_parameter": 1.91, "slope_cm-1_per_GPa": 3.2, "kinetic_energy_and_motion": "Cu 91%"}, {"frequency_cm-1": 191, "symmetry": "E1g", "allowed_in": "Raman", "gruneisen_parameter": 2.23, "slope_cm-1_per_GPa": 3.8, "kinetic_energy_and_motion": "Cu 97%"}, {"frequency_cm-1": 195, "symmetry": "E1u", "allowed_in": "infrared", "gruneisen_parameter": 1.93, "slope_cm-1_per_GPa": 3.3, "kinetic_energy_and_motion": "Cu 70%, Y 21%"}, {"frequency_cm-1": 197, "symmetry": "B2u", "allowed_in": "neither Raman nor infrared", "gruneisen_parameter": 2.03, "slope_cm-1_per_GPa": 3.5, "kinetic_energy_and_motion": "Mg 71%, Cu 29%"}, {"frequency_cm-1": 203, "symmetry": "A2u", "allowed_in": "infrared", "gruneisen_parameter": 2.02, "slope_cm-1_per_GPa": 3.6, "kinetic_energy_and_motion": "Mg 70%, Cu 27%"}, {"frequency_cm-1": 209, "symmetry": "E2g", "allowed_in": "Raman", "gruneisen_parameter": 1.99, "slope_cm-1_per_GPa": 3.7, "kinetic_energy_and_motion": "Cu 81%, Y 17%"}, {"frequency_cm-1": 210, "symmetry": "A1g", "allowed_in": "Raman", "gruneisen_parameter": 2.01, "slope_cm-1_per_GPa": 3.8, "kinetic_energy_and_motion": "Mg 97%"}, {"frequency_cm-1": 211, "symmetry": "E2u", "allowed_in": "neither Raman nor infrared", "gruneisen_parameter": 2.42, "slope_cm-1_per_GPa": 4.5, "kinetic_energy_and_motion": "Cu 83%, Mg 17%"}, {"frequency_cm-1": 212, "symmetry": "B1g", "allowed_in": "neither Raman nor infrared", "gruneisen_parameter": 1.95, "slope_cm-1_per_GPa": 3.7, "kinetic_energy_and_motion": "Mg 94%"}, {"frequency_cm-1": 218, "symmetry": "E1u", "allowed_in": "infrared", "gruneisen_parameter": 2.26, "slope_cm-1_per_GPa": 4.4, "kinetic_energy_and_motion": "Cu 85%"}, {"frequency_cm-1": 220, "symmetry": "A2u", "allowed_in": "infrared", "gruneisen_parameter": 2.02, "slope_cm-1_per_GPa": 4.0, "kinetic_energy_and_motion": "Cu 90%"}, {"frequency_cm-1": 233, "symmetry": "B2u", "allowed_in": "neither Raman nor infrared", "gruneisen_parameter": 2.27, "slope_cm-1_per_GPa": 4.7, "kinetic_energy_and_motion": "Cu 80%, Mg 20%"}, {"frequency_cm-1": 247, "symmetry": "B1g", "allowed_in": "neither Raman nor infrared", "gruneisen_parameter": 1.86, "slope_cm-1_per_GPa": 4.1, "kinetic_energy_and_motion": "Cu 97%"}, {"frequency_cm-1": 249, "symmetry": "A2u", "allowed_in": "infrared", "gruneisen_parameter": 2.02, "slope_cm-1_per_GPa": 4.5, "kinetic_energy_and_motion": "Cu 95%"}, {"frequency_cm-1": 250, "symmetry": "E1g", "allowed_in": "Raman", "gruneisen_parameter": 1.78, "slope_cm-1_per_GPa": 4.0, "kinetic_energy_and_motion": "Mg 96%"}, {"frequency_cm-1": 250, "symmetry": "E2g", "allowed_in": "Raman", "gruneisen_parameter": 1.79, "slope_cm-1_per_GPa": 4.0, "kinetic_energy_and_motion": "Mg 95%"}, {"frequency_cm-1": 276, "symmetry": "A1g", "allowed_in": "Raman", "gruneisen_parameter": 2.25, "slope_cm-1_per_GPa": 5.5, "kinetic_energy_and_motion": "Cu 99%"}, {"frequency_cm-1": 289, "symmetry": "B1g", "allowed_in": "neither Raman nor infrared", "gruneisen_parameter": 2.16, "slope_cm-1_per_GPa": 5.5, "kinetic_energy_and_motion": "Cu 99%"}, {"frequency_cm-1": 291, "symmetry": "B2u", "allowed_in": "neither Raman nor infrared", "gruneisen_parameter": 2.33, "slope_cm-1_per_GPa": 6.0, "kinetic_energy_and_motion": "Cu 100%"}, {"frequency_cm-1": 300, "symmetry": "A2u", "allowed_in": "infrared", "gruneisen_parameter": 2.24, "slope_cm-1_per_GPa": 6.0, "kinetic_energy_and_motion": "Cu 100%"}], "bulk_modulus_GPa": 112, "percent_change_of_axes_for_1_percent_of_volume": {"a": 0.34, "c": 0.32}}, "structure": {"cell": {"a": 4.965, "c": 16.014}, "sites": [["Y", "2c", "1/3", "2/3", 0.25], ["Mg", "4f", "1/3", "2/3", 0.0324], ["Cu", "2a", 0, 0, 0], ["Cu", "2b", 0, 0, 0.25], ["Cu", "2d", "1/3", "2/3", 0.75], ["Cu", "12k", 0.1678, 0.3356, 0.6234]], "relaxed_in": "r²SCAN", "starting_structure": "a calculated one from the Materials Project"}, "ground_state": {"method": "r²SCAN", "program": "dft", "energy_above_hull_meV_per_atom": 0, "magnetic_order": "none"}, "notes_on_the_results": {"notes": ["If it's really a metal, free electrons largely hide the infrared lines.", "A separate calculation of its harmonic spectrum, by frozen waves, found no imaginary mode at its own wavevectors."]}, "run_times": {"this_property": ["r²SCAN relaxation in a fixed cell, 5 runs (24 atoms, 300 k-points): from 17 s (1 step) to 28 s (3 steps) on 16 vCPUs (AMD EPYC), summing to 1.9 min.", "r²SCAN DFPT Γ-point phonons with their ground state, 3 runs (24 atoms, 300 k-points): 2.2 to 3.7 h each on 16 vCPUs (AMD EPYC), summing to 8.9 h.", "Together these used 143 vCPU-hours."]}}